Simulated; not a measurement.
{"material": "amorphous SiO₂/largely crystalline HfO₂ with an oxide layer of 75% Mg and 25% V", "family": "dipole layers between amorphous silica and largely crystalline hafnia", "design": {"dopant": "V", "codopant": "Mg", "share": 75}, "added_cations_1e14_per_cm2": {"Mg": 5.44, "V": 1.81}, "method": "Learned potentials made this structure. NEP89 quenched the two films, and PET-MAD relaxed them, and then, with every mass set to 25 u, melted the middle of the stack at 5000 K, held it at 3200 K for 4.5 ps, cooled it to 1400 K in 9 ps and then to 100 K, and relaxed it. r²SCAN at 500 eV (PAW, Γ point, dipole correction) then relaxed it for up to 12 steps, towards 0.12 eV/Å. Atoms tagged 0 stayed where the potentials put them, and those tagged 2 moved as one body. The undoped stacks' and crystalline oxides' values were calculated beforehand in the DFT code, with the same PAW files. A threshold shift is the vacuum step of a blank, which is the same stack with a layer of HfO₂, less this stack's.", "check_against_measurements": "This method missed its check: for six elements, differences between mean shifts were 0.32 V off, where 0.25 was allowed and predicting no change gives 0.44. That supports a large change's direction, and not its size. The other quantities are unchecked. No measured shift was compared for V.", "limits": "There is no silicon channel, gate metal or fixed charge, and the layer was put at the interface by hand. The potentials have no explicit long-range electrostatics. PET-MAD's energies favour large dipoles more than r²SCAN's do, so it probably exaggerates differences between layers. The slab's free faces can set its gap. The melt's height is fixed by an assumed volume for each oxide, which the added thickness mostly repeats.", "note": "This is one small glass. Its step scatters from glass to glass by 0.6 to 1.2 V, depending on the layer, so only the mean of many is a prediction. A state's shares are as the DFT code divides it among the atoms, and another division would give other shares.", "zero_of_the_shifts": "The blank only adds HfO₂ to HfO₂, which should shift nothing, yet its vacuum step lies 0.26 ± 0.05 V from that of the stack with no layer, for an unknown cause. So the zero of these shifts is unsure by about that much, and those from the blank were mostly more negative than the measured ones.", "threshold_shift_of_all_cells_V": {"mean": -0.298, "standard_error": 0.081, "cells": 127, "mean_from_the_stack_with_no_layer": -0.029}, "r2SCAN": {"vacuum_step_hafnia_less_silica_eV": 0.101, "slab_gap_eV": 1.449, "highest_filled_state_shares": {"Si": 0.0, "O": 0.94, "Hf": 0.03, "Mg": 0.03, "V": 0.0}, "lowest_empty_state_shares": {"Si": 0.02, "O": 0.28, "Hf": 0.0, "Mg": 0.0, "V": 0.69}, "threshold_shift_V": -1.627, "largest_force_left_eV_per_angstrom": 0.107, "dopants": {"Mg": {"effective_coordination_number": 4.04, "oxygen_bond_angstrom": 2.012, "share_of_its_oxygens_on_Si": 0.17, "share_of_its_oxygens_on_Hf": 0.67}, "V": {"effective_coordination_number": 3.86, "oxygen_bond_angstrom": 1.712, "share_of_its_oxygens_on_Si": 0.5, "share_of_its_oxygens_on_Hf": 0.0}}, "Si_O_Si_bridges": 44, "oxygens_on_one_Si": 8, "O_O_bonds": 0}, "structure_from_the_learned_potentials": {"cell_angstrom": [10.5, 10.5, 29.0], "elements": "Si Si O O Si O Si O Si Si O O O O O O Si O O Si O O Si O O O O O Si O O O O Si O O Si Si O O Si O Si Si O O Si Si O O O O O O Si O O O O O O O Si O O Si O Si Si O O Si O O O Hf Hf O Hf Hf O Hf Hf O O O O O O Hf O O O O O O O O O Hf Hf O O O Hf Hf O O O Hf O O O O Hf O Hf O O Hf Hf O Hf Hf Hf Hf O O O O O Hf O Hf O O O O O Hf O O O Hf O Mg O Mg O O O V O Mg O O Mg V Mg O Mg O O", "tags": "1010111100011110001000011011000000011001111000111010100111000110000100011122122211121221221112212221211211121222212111221211212111222211212111221111111111111111111", "positions_angstrom": [[9.966, 4.962, 11.038], [3.743, 7.962, 6.437], [2.934, 4.117, 17.883], [6.683, 7.696, 8.332], [0.947, 3.458, 14.818], [1.264, 7.903, 9.747], [6.032, 9.704, 12.41], [2.707, 5.616, 9.512], [7.82, 4.75, 7.49], [2.595, 2.684, 7.767], [5.491, 1.182, 6.604], [2.733, 0.864, 12.792], [3.456, 5.488, 12.5], [5.384, 0.59, 13.036], [5.805, 9.829, 10.779], [7.615, 5.301, 9.009], [2.109, 6.927, 8.747], [10.08, 1.79, 8.603], [6.42, 6.568, 10.809], [6.416, 6.373, 9.217], [4.412, 10.348, 8.566], [3.906, 3.559, 8.086], [4.159, 0.345, 7.029], [7.638, 9.577, 12.606], [5.32, 8.488, 13.211], [9.396, 4.462, 7.327], [6.058, 4.885, 12.751], [4.308, 1.409, 10.775], [6.806, 7.455, 6.72], [1.114, 6.364, 7.615], [6.284, 1.548, 9.1], [2.072, 2.208, 9.203], [2.573, 7.153, 5.585], [4.028, 4.717, 9.207], [5.128, 5.672, 8.554], [0.043, 3.625, 10.373], [10.127, 7.743, 9.815], [6.64, 1.864, 7.535], [7.368, 5.939, 6.465], [4.27, 2.985, 12.926], [1.141, 1.25, 12.767], [0.52, 5.435, 12.23], [8.674, 8.325, 12.681], [9.496, 8.738, 6.792], [3.752, 9.564, 6.137], [1.523, 3.654, 7.093], [4.172, 1.454, 12.38], [0.566, 2.179, 9.851], [4.614, 4.169, 10.605], [0.493, 5.216, 5.397], [8.461, 4.794, 11.639], [6.892, 3.44, 7.257], [0.972, 2.774, 13.336], [9.544, 8.254, 8.354], [1.056, 6.641, 6.023], [9.926, 6.142, 9.947], [9.514, 8.337, 11.234], [0.615, 1.243, 11.2], [3.296, 7.754, 8.002], [2.926, 1.389, 6.876], [8.011, 1.134, 7.137], [10.009, 4.104, 15.139], [4.612, 4.384, 12.199], [10.473, 7.84, 5.84], [5.292, 7.533, 6.105], [9.605, 1.288, 7.109], [10.063, 10.273, 6.727], [5.234, 0.506, 9.799], [0.107, 3.94, 6.389], [7.954, 8.522, 6.25], [10.096, 2.412, 6.001], [7.207, 5.769, 12.007], [3.0, 0.7, 17.678], [8.391, 2.169, 19.812], [1.882, 4.046, 21.786], [8.602, 0.545, 23.168], [6.815, 2.238, 17.967], [4.6, 7.55, 21.592], [3.355, 0.547, 23.177], [6.016, 2.296, 22.067], [2.655, 7.539, 17.984], [1.828, 9.429, 17.983], [1.769, 2.385, 18.223], [9.853, 4.049, 21.581], [0.506, 2.3, 19.927], [9.852, 0.548, 21.585], [4.651, 2.3, 23.544], [5.741, 9.364, 19.983], [4.601, 0.55, 21.589], [0.769, 5.797, 22.067], [0.379, 4.033, 18.042], [7.625, 5.75, 16.186], [5.71, 5.842, 20.024], [9.85, 7.548, 21.582], [1.881, 7.549, 21.787], [8.101, 0.517, 17.861], [9.899, 2.299, 23.542], [7.459, 9.298, 23.591], [7.459, 5.793, 23.596], [6.958, 9.274, 18.286], [6.016, 9.297, 22.069], [1.86, 7.372, 13.636], [5.801, 4.314, 17.963], [2.208, 2.297, 23.603], [9.581, 7.478, 19.286], [9.488, 0.496, 19.402], [3.207, 2.329, 19.67], [2.21, 9.298, 23.602], [0.464, 9.116, 19.509], [3.354, 7.547, 23.179], [7.131, 0.547, 21.776], [4.601, 4.054, 21.592], [1.881, 0.547, 21.789], [0.044, 6.563, 17.425], [0.768, 2.296, 22.071], [5.727, 2.311, 19.777], [4.286, 7.584, 19.496], [5.668, 7.641, 18.074], [9.9, 9.293, 23.542], [8.605, 7.543, 23.168], [9.467, 3.797, 19.564], [7.458, 2.294, 23.59], [4.324, 0.584, 19.492], [1.75, 5.743, 18.352], [0.767, 9.296, 22.07], [9.349, 4.982, 16.77], [7.131, 4.047, 21.777], [6.686, 8.807, 15.709], [1.404, 2.395, 15.943], [3.224, 9.399, 19.607], [7.128, 7.545, 21.784], [3.354, 4.047, 23.178], [9.9, 5.794, 23.539], [8.604, 4.044, 23.166], [8.567, 5.631, 19.151], [1.054, 9.341, 16.175], [4.651, 5.798, 23.553], [0.399, 0.748, 17.901], [2.208, 5.798, 23.598], [4.431, 4.142, 19.447], [4.113, 9.368, 15.628], [8.426, 3.446, 17.631], [4.653, 9.299, 23.548], [6.014, 5.794, 22.075], [0.458, 0.262, 13.833], [0.449, 0.654, 15.876], [9.468, 8.297, 14.09], [5.843, 4.635, 16.002], [1.916, 4.811, 14.679], [5.78, 2.43, 16.23], [8.388, 7.931, 17.667], [5.216, 8.229, 15.031], [5.595, 0.373, 17.909], [4.617, 0.748, 16.252], [3.231, 5.808, 19.77], [7.803, 6.948, 12.909], [0.806, 8.864, 14.358], [1.909, 5.799, 13.235], [8.245, 7.655, 15.694], [0.532, 5.936, 19.953], [6.796, 6.015, 18.346], [4.999, 6.579, 15.349], [8.428, 9.237, 19.765]]}, "structure_after_r2SCAN": {"cell_angstrom": [10.5, 10.5, 29.0], "elements": "Si Si O O Si O Si O Si Si O O O O O O Si O O Si O O Si O O O O O Si O O O O Si O O Si Si O O Si O Si Si O O Si Si O O O O O O Si O O O O O O O Si O O Si O Si Si O O Si O O O Hf Hf O Hf Hf O Hf Hf O O O O O O Hf O O O O O O O O O Hf Hf O O O Hf Hf O O O Hf O O O O Hf O Hf O O Hf Hf O Hf Hf Hf Hf O O O O O Hf O Hf O O O O O Hf O O O Hf O Mg O Mg O O O V O Mg O O Mg V Mg O Mg O O", "tags": "1010111100011110001000011011000000011001111000111010100111000110000100011122122211121221221112212221211211121222212111221211212111222211212111221111111111111111111", "positions_angstrom": [[10.002, 5.004, 11.002], [3.743, 7.962, 6.437], [2.935, 4.347, 17.494], [6.683, 7.696, 8.332], [0.909, 3.628, 14.536], [1.276, 7.911, 9.74], [6.014, 9.765, 12.344], [2.704, 5.609, 9.504], [7.82, 4.75, 7.49], [2.595, 2.684, 7.767], [5.491, 1.182, 6.604], [2.704, 0.936, 12.757], [3.564, 5.606, 12.378], [5.372, 0.653, 12.974], [5.813, 9.863, 10.722], [7.615, 5.301, 9.009], [2.109, 6.927, 8.747], [10.08, 1.79, 8.603], [6.421, 6.566, 10.802], [6.416, 6.373, 9.217], [4.412, 10.348, 8.566], [3.906, 3.559, 8.086], [4.159, 0.345, 7.029], [7.622, 9.662, 12.524], [5.245, 8.536, 13.03], [9.396, 4.462, 7.327], [6.11, 4.892, 12.742], [4.271, 1.434, 10.734], [6.806, 7.455, 6.72], [1.114, 6.364, 7.615], [6.284, 1.548, 9.1], [2.072, 2.208, 9.203], [2.573, 7.153, 5.585], [4.028, 4.717, 9.207], [5.128, 5.672, 8.554], [0.04, 3.658, 10.322], [10.139, 7.752, 9.789], [6.64, 1.864, 7.535], [7.368, 5.939, 6.465], [4.25, 3.046, 12.879], [1.118, 1.351, 12.651], [0.615, 5.542, 12.101], [8.664, 8.422, 12.572], [9.496, 8.738, 6.792], [3.752, 9.564, 6.137], [1.523, 3.654, 7.093], [4.147, 1.512, 12.339], [0.562, 2.21, 9.823], [4.666, 4.156, 10.571], [0.493, 5.216, 5.397], [8.515, 4.858, 11.648], [6.892, 3.44, 7.257], [0.985, 2.922, 13.064], [9.544, 8.254, 8.354], [1.056, 6.641, 6.023], [9.923, 6.161, 9.89], [9.492, 8.407, 11.138], [0.597, 1.224, 11.103], [3.296, 7.754, 8.002], [2.926, 1.389, 6.876], [8.011, 1.134, 7.137], [9.995, 4.338, 14.757], [4.659, 4.425, 12.157], [10.473, 7.84, 5.84], [5.292, 7.533, 6.105], [9.605, 1.288, 7.109], [10.063, 10.273, 6.727], [5.216, 0.533, 9.787], [0.107, 3.94, 6.389], [7.954, 8.522, 6.25], [10.096, 2.412, 6.001], [7.243, 5.812, 12.005], [3.002, 0.952, 17.316], [8.342, 2.399, 19.423], [1.859, 4.298, 21.39], [8.578, 0.796, 22.772], [6.812, 2.458, 17.572], [4.577, 7.802, 21.196], [3.332, 0.799, 22.781], [5.993, 2.548, 21.671], [2.645, 7.788, 17.632], [1.838, 9.68, 17.688], [1.758, 2.632, 17.876], [9.829, 4.301, 21.186], [0.471, 2.566, 19.549], [9.828, 0.799, 21.189], [4.628, 2.552, 23.148], [5.727, 9.606, 19.593], [4.578, 0.802, 21.194], [0.745, 6.049, 21.671], [0.377, 4.284, 17.662], [7.606, 5.939, 15.82], [5.696, 6.1, 19.607], [9.826, 7.8, 21.186], [1.858, 7.8, 21.391], [8.12, 0.724, 17.454], [9.876, 2.551, 23.146], [7.436, 9.55, 23.195], [7.435, 6.044, 23.2], [6.947, 9.518, 17.941], [5.992, 9.549, 21.673], [1.936, 7.526, 13.467], [5.838, 4.507, 17.593], [2.185, 2.549, 23.207], [9.578, 7.704, 18.926], [9.457, 0.721, 19.053], [3.184, 2.574, 19.313], [2.186, 9.549, 23.206], [0.447, 9.341, 19.174], [3.33, 7.799, 22.783], [7.107, 0.798, 21.38], [4.578, 4.306, 21.196], [1.858, 0.799, 21.393], [0.029, 6.798, 17.013], [0.745, 2.548, 21.675], [5.706, 2.543, 19.38], [4.267, 7.815, 19.112], [5.631, 7.899, 17.663], [9.877, 9.545, 23.146], [8.581, 7.795, 22.772], [9.441, 4.006, 19.183], [7.434, 2.546, 23.194], [4.319, 0.842, 19.116], [1.747, 5.986, 17.96], [0.744, 9.548, 21.674], [9.336, 5.197, 16.424], [7.108, 4.299, 21.381], [6.661, 8.956, 15.345], [1.322, 2.542, 15.64], [3.225, 9.653, 19.261], [7.104, 7.796, 21.388], [3.33, 4.298, 22.782], [9.876, 6.046, 23.143], [8.581, 4.296, 22.77], [8.572, 5.827, 18.698], [1.0, 9.546, 15.928], [4.627, 6.049, 23.158], [0.407, 0.972, 17.619], [2.184, 6.049, 23.202], [4.425, 4.379, 19.056], [4.05, 9.52, 15.379], [8.46, 3.597, 17.205], [4.629, 9.551, 23.152], [5.99, 6.046, 21.679], [0.342, 0.407, 13.665], [0.28, 0.823, 15.657], [9.52, 8.409, 13.922], [5.848, 4.781, 15.632], [1.951, 4.946, 14.482], [5.785, 2.629, 15.824], [8.337, 8.133, 17.343], [5.143, 8.335, 14.858], [5.601, 0.607, 17.525], [4.575, 0.957, 15.909], [3.217, 6.035, 19.378], [7.803, 7.046, 12.85], [0.836, 9.015, 14.158], [2.006, 5.951, 13.078], [8.238, 7.824, 15.418], [0.522, 6.201, 19.553], [6.779, 6.26, 17.932], [4.899, 6.676, 15.113], [8.41, 9.476, 19.411]]}, "run_times": ["melt and quench of 2 cells with the learned potential PET-MAD, 64 runs (163 atoms): 3,228 to 6,364 s each on 4 vCPUs (AMD EPYC, Intel Xeon).", "r²SCAN relaxation, 128 runs (163 atoms): 107 to 753 s each on 16 vCPUs (AMD EPYC, Intel Xeon).", "HSE06 single point, 4 runs (163 atoms): 547 to 902 s each on 16 vCPUs (AMD EPYC, Intel Xeon)."]}